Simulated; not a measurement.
{"formula": "MnPd", "space_group": "P4/mmm", "property": "relaxed structure and ground state", "method": {"name": "rev-vdW-DF2", "program": "VASP 6.6.1", "in_general": "The crystal is relaxed with density functional theory in VASP, a plane-wave PAW code, using rev-vdW-DF2, a nonlocal van der Waals functional, with spin. DFT starts from a learned potential's guess (PET-MAD or PET-OMat) where that lies near the starting structure, and from the starting structure too where the guess goes far. A few collinear magnetic orders are tried wherever a moment survives, and the relaxation keeps the starting symmetry unless such an order lowers it. All this is at 0 K, for perfectly ordered crystals, without zero-point energy, spin–orbit coupling or a Hubbard U. VASP gives the energies, forces and stresses, and our own optimiser moves the atoms and the cell, with the stress corrected for the finite cutoff.", "caveats": ["This functional's exchange is a GGA's, which makes a magnetic insulator's gap far too narrow, or closes it. In our test rev-vdW-DF2 gave NiCl₂ 1.0 eV, where HSE06 gave 4.2."]}, "notes": ["This functional's exchange is a GGA's, which makes a magnetic insulator's gap far too narrow, or closes it. In our test rev-vdW-DF2 gave NiCl₂ 1.0 eV, where HSE06 gave 4.2."], "values": {"volume_Å3_per_atom": 14.25, "density_g_per_cm3": 9.4, "formation_energy_eV_per_atom": -0.277, "band_gap_eV": 0.0, "magnetic_order": "antiferromagnetic", "net_spin_moment_μB_per_formula_unit": 0.0, "largest_atomic_spin_moment_μB": 3.7}, "structure": {"cell": {"a": 2.781, "c": 3.685}, "sites": [["Mn", "1a", 0, 0, 0], ["Pd", "1d", 0.5, 0.5, 0.5]], "relaxed_in": "rev-vdW-DF2", "starting_structure": "a calculated one from the Materials Project", "before_relaxation": {"space_group": "Pm-3m", "cell": {"a": 3.11}, "sites": [["Mn", "1a", 0, 0, 0], ["Pd", "1b", 0.5, 0.5, 0.5]]}}, "measured": ["Measured at an unlisted temperature: a = 2.877 Å and c = 3.585 Å (Philosophical Magazine, Serie 8 16, 1063, 1967; COD 1522067). The relaxed volume is 4.0% smaller."], "notes_on_the_results": {"notes": ["Relaxed MnPd: space group P4/mmm, 2 atoms in the primitive cell, 14.25 Å³ per atom, 9.40 g/cm³", "The crystal began in space group Pm-3m with 2 atoms in the primitive cell, and lost some of that symmetry.", "Neighbours: Mn has 8 Pd at 2.69 Å and 4 Mn at 2.78 Å [cuboctahedron]. Pd has 8 Mn at 2.69 Å and 4 Pd at 2.78 Å [cuboctahedron].", "Formation energy: −0.277 eV per atom, from antiferromagnetic γ-Mn (space group I4/mmm, not its usual form) and fcc Pd (space group Fm-3m, ferromagnetic in rev-vdW-DF2, unlike the real metal).", "Magnetism: antiferromagnetic, with no net moment. Spins are opposed in all of the Mn–Mn pairs at 2.78 Å and in none at 3.68 Å. The spins form alternating (110) layers, 2.0 Å apart. The moments within atomic spheres, whose radii are about 0.4 of each atom's shortest bond and so grow with it, are Mn ±3.70 μB.", "This is the lowest state found from seven collinear starts. On the structure relaxed from parallel spins, rougher runs with fewer k-points give the states these energies in meV per Mn, by the share of Mn–Mn pairs that are opposed: all at 3.10 Å, −68; this order (2/3 at 3.10 Å), −45; half at 3.10 Å, −25; 1/3 at 3.10 Å, −24; parallel, 0. With each relaxed and with the full k-points, this state lies 291 meV per Mn below parallel spins. The order that is lowest in the list was relaxed too, and ended clearly higher. The list leaves out further states, from −18.7 up.", "This order ends lower than in the list, after a relaxation that strains the crystal by up to 17.4%.", "Band gap (rev-vdW-DF2): none, so it is a metal. Its electrons could fill whole bands, but these overlap the next by at least 1.47 eV. The density of states at the Fermi level, averaged over about 0.1 eV, is 0.19 per eV per atom."]}, "run_times": {"this_calculation": ["VASP, rev-vdW-DF2 single point, 11 runs (spin-polarised, light settings): from 18 s (2 atoms, 1,458 k-points) to 3.0 min (8 atoms, 432 k-points) on 16 vCPUs, summing to 10 min.", "The learned potential PET-OMat, finite-difference Hessian to precondition DFT's relaxation, 6 runs: from 6 s (2 atoms) to 12 s (4 atoms) on 4 vCPUs (AMD EPYC), summing to 52 s.", "VASP, rev-vdW-DF2 relaxation, 6 runs (spin-polarised): from 64 s (2 atoms, 1,458 k-points, 3 steps) to 14 min (4 atoms, 320 k-points, 8 steps) on 16 vCPUs, summing to 25 min.", "VASP, rev-vdW-DF2 single point with band energies (4 atoms, 1,936 k-points, bands at 194 k-points, spin-polarised): 2.2 min on 16 vCPUs (AMD EPYC).", "Together these used 10 vCPU-hours."]}}